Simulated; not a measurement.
{"formula": "CsIn2Br3", "space_group": "Pmc2_1", "property": "band gap", "method": {"name": "HSE06, without phonons or spin–orbit coupling, but for the values that name the coupling", "program": "dft", "known_error": "In our tests on 31 oxides and halides of Zn, Cd, Ga, In, Ge, Sn or Sb, HSE06's gap was nearly always narrower than the measured one, by 0.55 eV on average."}, "notes": ["Coordinates of k are in the reciprocal axes of the conventional cell."], "values": {"band_gap_eV": 1.94, "gap_type": "indirect", "valence_top_at": "Γ", "conduction_bottom_at": "zone-boundary point k = (0.5, 0.5, 0)", "least_direct_gap_eV": 2.27, "least_direct_gap_at": "zone-boundary point k = (0.5, 0.5, 0)", "band_gap_with_spin_orbit_eV": 1.91}, "structure": {"cell": {"a": 4.408, "b": 11.27, "c": 8.726}, "sites": [["Cs", "2a", 0, 0.1142, 0], ["In", "2a", 0, 0.2809, 0.4684], ["In", "2b", 0.5, 0.4888, 0.3757], ["Br", "2a", 0, 0.4205, 0.1075], ["Br", "2b", 0.5, 0.1041, 0.3298], ["Br", "2b", 0.5, 0.2785, 0.7478]], "relaxed_in": "r²SCAN+rVV10", "starting_structure": "a calculated one from the Alexandria database"}, "ground_state": {"method": "r²SCAN+rVV10", "program": "dft", "energy_above_hull_meV_per_atom": 46, "band_gap_eV": 1.61, "magnetic_order": "none"}, "notes_on_the_results": {"notes": ["The gap with spin–orbit coupling is HSE06's, less the 0.03 eV that the coupling takes from the gap in r²SCAN on this structure."]}, "run_times": {"this_property": ["HSE06 single point with band energies (12 atoms, 30 k-points, bands at 5 k-points): 24 s on 16 vCPUs (Intel Xeon Platinum 8488C).", "r²SCAN single point, 2 runs (12 atoms): 23 s (30 k-points) and 42 s (108 k-points) on 4 vCPUs (Intel Xeon).", "r²SCAN single point with band energies (12 atoms, 30 k-points, bands at 55 k-points): 15 s on 16 vCPUs (Intel Xeon).", "r²SCAN single point with band energies (12 atoms, 30 k-points, bands at 17 k-points): 33 s on 4 vCPUs (Intel Xeon).", "r²SCAN+SOC single point with band energies (12 atoms, 30 k-points, with a search for the band edges over many further k-points): 91 s on 16 vCPUs (Intel Xeon).", "Together these used 41 vCPU-minutes.", "Of these, the runs added for a study of the band edges with spin–orbit coupling (methods run: r²SCAN, r²SCAN+SOC) used 35 vCPU-minutes.", "A calculation may also rest on runs that weren't added for it."]}}